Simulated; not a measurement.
{"material": "Y6Pt13Al4", "space_group": "Im-3m (229)", "method": "Plane-wave PAW DFT in our DFT code, on a perfect, fully ordered crystal, which may really be disordered, or stable only at another pressure or temperature. The main method, r²SCAN, relaxed it at 0 K within its space group, and searched its primitive cell for a lower electronic or magnetic state. Its Fermi surface is in r²SCAN, PBEsol, LAK (the meta-GGA of Lebeda, Aschebrock and Kümmel), HSE06 and r²SCAN with spin–orbit coupling, all from that structure and any moments, with no further search. Spin–orbit coupling is left out unless it's named. The interpolated bands were cut into sheets at a row of energies, for a thermal mean at 295 K, and Chambers's formula was summed over the electrons' semiclassical orbits on them, without magnetic breakdown. Except in any section on phonons, the scattering isn't calculated. Every state is assumed to have either the same mean free path λ or the same relaxation time, whose size then cancels from the weak-field Hall coefficient. In r²SCAN, PBEsol and LAK the sheets are the program's coarser ones, since the run with the usual ones failed. The Hall tensors for assumed scattering in r²SCAN, PBEsol and LAK, at 295 K, and any bands' parts of them, come instead from further runs, in which our own code summed the weak-field limit of Chambers's formula over the sheets' triangles, with no orbits. Those sheets were cut at the usual accuracy, though in r²SCAN and PBEsol without the program's optional refinement.", "definitions": "The Hall tensor R is that of E = (R B) × J, and is negative for electrons. Its mean is a third of its trace. The Hall density is 1/|eR|, from that mean, and counts the carriers only for a single round pocket. ρλ is the resistivity times an equal path, and its mean is that of the mean conductivity. The Hall mobility is the size of the mean R over the mean resistivity, so in an anisotropic metal it mixes directions. It's left out where the anisotropy is extreme, or puts it above the mobility for every choice of axes. The ballistic conductance is per area of the named plane. x lies along a, y in the plane of a and b, and z at right angles to both.", "tests": "Our tests, as shares of a Hall tensor's largest component (or of 0.5e-10 m³/C, if that is more), for assumed scattering: in the main method, finer meshes and sheets moved about 4,000 metals' tensors at 0 K by a median 0.3%, about one in 100 by over 10%, and the worst by 56%. Our own sum over the triangles stands in for the orbits where the usual sheets failed, where ρλ differs over tenfold between directions, or where the tensors at 0 and 295 K lie very far apart. In PBEsol, VASP with BoltzTraP2 repeated 131 cells of up to 8 atoms within a median 2.5% for equal paths and 5% for equal times, though a tenth were over about 20% off, and the worst 73%. The finer settings moved the mean transverse magnetoresistance at 100 T nm by a median 0.3% of itself and up to 20%, where it's over 0.001%. HSE06's k-mesh is twice as coarse as the others', and neither it nor the phonons' meshes were tested.", "lab_check": "Our Hall coefficients missed their lab check, which was fixed beforehand for equal paths. In 15 nonmagnetic compounds at room temperature, two of them silicides and none an aluminide, the main method's differed from the measured ones by a median 59%, with one sign wrong, and 5 of 14 elements' signs were wrong too. For equal times the compounds' differed by 57%, with no sign wrong. With the phonons' own scattering they differed by 39%, with no sign wrong, in the 14 that gave a value. Most of the measurements are of films or were read off figures, and three doubtful ones were left out. Other studies of three of our worst misses, which we looked for only afterwards, differ from those used by up to tenfold and lie nearer to ours, so these figures may overstate our errors up to twofold.", "doubts": ["Some of these results are doubtful; see the notes after them."], "with_the_phonons'_scattering": "Its phonons weren't calculated, so its stability is unchecked too.", "Hall_coefficient_at_295_K_for_assumed_scattering_1e-10_m3_C": {"r²SCAN": {"equal_mean_free_paths": 4.67, "equal_relaxation_times": 1.39}, "PBEsol": {"equal_mean_free_paths": 4.97, "equal_relaxation_times": 1.58}, "LAK": {"equal_mean_free_paths": 4.38, "equal_relaxation_times": 0.906}, "HSE06": {"equal_mean_free_paths": 2.65, "equal_relaxation_times": -2.57}, "r²SCAN with spin–orbit coupling": {"equal_mean_free_paths": 2.58, "equal_relaxation_times": -5.12}}, "its_mean_for_equal_paths": {"sign": "All 5 methods with a value have it positive, though they share that assumption.", "range_across_methods_1e-10_m3_C": 2.39, "as_percent_of_their_mean_size": 62.0, "equal_times_give_the_opposite_sign_in": ["HSE06", "r²SCAN with spin–orbit coupling"]}, "from_that_mean": {"r²SCAN": {"sign": "as of holes", "Hall_density_1e22_per_cm3": 1.33, "Hall_density_per_atom": 0.248, "Hall_mobility_for_each_nm_of_path_cm2_V_s": 1.6}, "PBEsol": {"sign": "as of holes", "Hall_density_1e22_per_cm3": 1.26, "Hall_density_per_atom": 0.233, "Hall_mobility_for_each_nm_of_path_cm2_V_s": 1.67}, "LAK": {"sign": "as of holes", "Hall_density_1e22_per_cm3": 1.43, "Hall_density_per_atom": 0.265, "Hall_mobility_for_each_nm_of_path_cm2_V_s": 1.51}}, "by_band_in_r²SCAN_for_equal_paths": {"about": "The bands near the Fermi level, upwards in energy, but for those with next to no part. Two that a screw axis sticks together on a face of the zone count as one.", "bands": [{"percent_of_the_conductivity": 0.5, "part_of_the_mean_Hall_coefficient_1e-10_m3_C": 0.457}, {"percent_of_the_conductivity": 1.3, "part_of_the_mean_Hall_coefficient_1e-10_m3_C": 0.865}, {"percent_of_the_conductivity": 4.5, "part_of_the_mean_Hall_coefficient_1e-10_m3_C": 1.82}, {"percent_of_the_conductivity": 7.4, "part_of_the_mean_Hall_coefficient_1e-10_m3_C": 1.68}, {"percent_of_the_conductivity": 36.4, "part_of_the_mean_Hall_coefficient_1e-10_m3_C": 4.04}, {"percent_of_the_conductivity": 49.8, "part_of_the_mean_Hall_coefficient_1e-10_m3_C": -4.13}, {"percent_of_the_conductivity": 0.0, "part_of_the_mean_Hall_coefficient_1e-10_m3_C": -0.064}]}, "magnetoresistance": {"about": "The rise of the resistivity in a field, in % and to no finer than 0.001, for equal paths. It depends only on the field times the path. A mean is over fields and currents along x, y and z. These values have no lab check.", "transverse_mean": {"r²SCAN": {"100 T nm": 3.3, "1000 T nm": 63.0}, "PBEsol": {"100 T nm": 3.0, "1000 T nm": 58.0}, "LAK": {"100 T nm": 3.4, "1000 T nm": 65.0}, "HSE06": {"100 T nm": 2.7, "1000 T nm": 58.0}, "r²SCAN with spin–orbit coupling": {"100 T nm": 2.0, "1000 T nm": 56.0}}, "longitudinal_mean": {"r²SCAN": {"100 T nm": 1.9, "1000 T nm": 30.0}, "PBEsol": {"100 T nm": 1.7, "1000 T nm": 31.0}, "LAK": {"100 T nm": 2.0, "1000 T nm": 29.0}, "HSE06": {"100 T nm": 1.4, "1000 T nm": 29.0}, "r²SCAN with spin–orbit coupling": {"100 T nm": 1.1, "1000 T nm": 30.0}}}, "Fermi_surface": {"r²SCAN": {"rho_lambda_1e-16_ohm_m2": 29.2, "mean_speed_1e5_m_s": 4.84, "ballistic_conductance_1e15_S_m2": {"(001)": 0.257, "(110)": 0.255, "(111)": 0.257}}, "PBEsol": {"rho_lambda_1e-16_ohm_m2": 29.7, "mean_speed_1e5_m_s": 4.64, "ballistic_conductance_1e15_S_m2": {"(001)": 0.254, "(110)": 0.251, "(111)": 0.253}}, "LAK": {"rho_lambda_1e-16_ohm_m2": 29.0, "mean_speed_1e5_m_s": 4.83, "ballistic_conductance_1e15_S_m2": {"(001)": 0.258, "(110)": 0.258, "(111)": 0.26}}, "HSE06": {"rho_lambda_1e-16_ohm_m2": 31.4, "mean_speed_1e5_m_s": 5.66, "ballistic_conductance_1e15_S_m2": {"(001)": 0.239, "(110)": 0.239, "(111)": 0.24}}, "r²SCAN with spin–orbit coupling": {"rho_lambda_1e-16_ohm_m2": 35.1, "mean_speed_1e5_m_s": 4.04, "ballistic_conductance_1e15_S_m2": {"(001)": 0.207, "(110)": 0.214, "(111)": 0.219}}}, "at_0_K": {"Hall_coefficient_1e-10_m3_C": {"r²SCAN": {"equal_mean_free_paths": 4.53, "equal_relaxation_times": 1.12}}, "largest_change_of_a_component_with_finer_meshes_and_sheets_in_r²SCAN": {"equal_mean_free_paths": {"1e-10_m3_C": 0.018, "percent_of_the_largest_component": 0.4}, "equal_relaxation_times": {"1e-10_m3_C": 0.015, "percent_of_the_largest_component": 1.3}}}, "copper_calculated_likewise": {"Hall_coefficient_at_295_K_1e-10_m3_C": {"with_the_phonons'_scattering": {"r²SCAN": -0.399, "PBEsol": -0.389, "RPBE": -0.477}, "equal_mean_free_paths": {"r²SCAN": -0.357, "PBEsol": -0.358, "LAK": -0.35, "HSE06": -0.375}, "equal_relaxation_times": {"r²SCAN": -0.452, "PBEsol": -0.453, "LAK": -0.444, "HSE06": -0.472}}, "transverse_magnetoresistance_at_100_T_nm_percent": {"r²SCAN": 0.027, "PBEsol": 0.027, "LAK": 0.027, "HSE06": 0.028}}, "structure_in_r²SCAN": {"conventional_cell": {"lengths_A": [9.4858, 9.4858, 9.4858], "angles_deg": [90.0, 90.0, 90.0]}, "primitive_vectors_A": [[-4.7429, 4.7429, 4.7429], [4.7429, -4.7429, 4.7429], [4.7429, 4.7429, -4.7429]], "fractional_sites": [["Y", 0.0, 0.3002, 0.3002], ["Y", 0.0, 0.6998, 0.6998], ["Y", 0.3002, 0.0, 0.3002], ["Y", 0.6998, 0.0, 0.6998], ["Y", 0.3002, 0.3002, 0.0], ["Y", 0.6998, 0.6998, 0.0], ["Pt", 0.0, 0.0, 0.0], ["Pt", 0.6413, 0.3207, 0.3207], ["Pt", 0.0, 0.3207, 0.6793], ["Pt", 0.0, 0.6793, 0.3207], ["Pt", 0.3587, 0.6793, 0.6793], ["Pt", 0.3207, 0.6413, 0.3207], ["Pt", 0.6793, 0.0, 0.3207], ["Pt", 0.3207, 0.0, 0.6793], ["Pt", 0.6793, 0.3587, 0.6793], ["Pt", 0.3207, 0.3207, 0.6413], ["Pt", 0.3207, 0.6793, 0.0], ["Pt", 0.6793, 0.3207, 0.0], ["Pt", 0.6793, 0.6793, 0.3587], ["Al", 0.5, 0.5, 0.5], ["Al", 0.0, 0.0, 0.5], ["Al", 0.0, 0.5, 0.0], ["Al", 0.5, 0.0, 0.0]]}, "notes_on_the_results": {"doubts": ["In HSE06 the program warned of a possible lower state, with a gap or unpaired spins, though true metals can get that warning too. None was searched for."]}, "run_times": ["r²SCAN relaxation of the crystal, with a search for lower electronic states, in our DFT code (23 atoms): 217 s on 32 vCPUs (Intel Xeon).", "r²SCAN Fermi sheets at 295 K, with their orbits in a magnetic field, in our DFT code, in which at least one calculation stopped for want of memory: 200 s on 16 vCPUs (Intel Xeon).", "r²SCAN Fermi sheets at 295 K, with their orbits in a magnetic field, in our DFT code (23 atoms): 84 s on 16 vCPUs (AMD EPYC).", "r²SCAN Fermi sheets at 0 K, with their orbits in a magnetic field, in our DFT code, 2 runs (23 atoms): 67 to 212 s each on 16 vCPUs (Intel Xeon).", "PBEsol Fermi sheets at 295 K, with their orbits in a magnetic field, in our DFT code, in which at least one calculation stopped for want of memory: 119 s on 16 vCPUs (Intel Xeon).", "PBEsol Fermi sheets at 295 K, with their orbits in a magnetic field, in our DFT code (23 atoms): 48 s on 16 vCPUs (Intel Xeon).", "LAK Fermi sheets at 295 K, with their orbits in a magnetic field, in our DFT code, in which at least one calculation stopped for want of memory: 239 s on 16 vCPUs (Intel Xeon).", "LAK Fermi sheets at 295 K, with their orbits in a magnetic field, in our DFT code (23 atoms): 85 s on 16 vCPUs (Intel Xeon).", "HSE06 Fermi sheets at 295 K, with their orbits in a magnetic field, in our DFT code (23 atoms): 434 s on 16 vCPUs (Intel Xeon).", "r²SCAN with spin–orbit coupling Fermi sheets at 295 K, with their orbits in a magnetic field, in our DFT code (23 atoms): 209 s on 16 vCPUs (AMD EPYC).", "r²SCAN Fermi sheets at 295 K, for the sum over their triangles, in our DFT code (23 atoms): 131 s on 16 vCPUs (Intel Xeon).", "PBEsol Fermi sheets at 295 K, for the sum over their triangles, in our DFT code (23 atoms): 52 s on 16 vCPUs (AMD EPYC).", "LAK Fermi sheets at 295 K, for the sum over their triangles, in our DFT code, 2 runs (23 atoms): 79 to 418 s each on 16 vCPUs (Intel Xeon)."]}